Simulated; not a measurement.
{"step": "C–H → bare C + H in a nearby bond, in a cell of charge +1", "site": "a dangling bond on C, backed by three Si (a C adatom over a second-layer C)", "place": "0.5 Å into the amorphous SiO₂ from interface 1, the Si face, (0001), of 4H-SiC under nitrided SiO₂", "stack": "nitrided SiO₂ on the polar faces of 4H-SiC", "series": ["H that leaves one passivated site, to end in a nearby bond (at H182, a dangling bond on C, backed by three Si (a C adatom over a second-layer C)) in a stack of nitrided SiO₂ on the polar faces of 4H-SiC, by the charge", "the step X–H → bare X + H in a nearby bond, in a cell of charge +1 (X is the site's own atom), at the dangling bonds in a stack of nitrided SiO₂ on the polar faces of 4H-SiC"], "model": "The clean cell has 283 atoms and is 11.1 × 11.1 Å in the plane. It repeats 15 Å of 4H-SiC and 12 Å of amorphous SiO₂, with no vacuum. In the plane the 4H-SiC has r²SCAN's lattice constant (a = 3.078 Å). The film is one small, fully bonded network of about 2.3 g/cm³, which stands in for the glass. It has five N atoms near interface 1, but its band edges and permittivity are taken as the pure oxide's. Interface 1 has six Si–O and five Si–N bonds to the film, with one C adatom on three Si. Interface 2 has three C–Si and three C–O bonds to the film, with eight threefold N atoms in place of C. The cell is one of 48 networks that were annealed by switching bonds under a model of springs, with three H atoms on chosen sorts of site. The learned potential PET-MAD relaxed the lowest, and r²SCAN chose among eight for a low energy, a clean gap, a small field in the channel and a usual density. The cell was aged until 47 anneals and pushes with PET-MAD proposed nothing that r²SCAN put 0.01 eV lower. r²SCAN then relaxed its atoms and its period. A real interface has many local structures, and this is only one.", "method": "Plane-wave PAW DFT in our DFT code, with waves that fade out about a cutoff of 510 eV and end at 561, the one k-point (¼, ¼, ¼) and 0.01 eV of Gaussian smearing. A model of springs sketched routes for this step, with its possible partners and the sides from which they meet. PET-MAD and another learned potential followed those, and proposed 2 routes. The meta-GGA r²SCAN took a single point at each one's top, and relaxed the ends of each, with all atoms free in a fixed lattice. It ran a climbing-image nudged elastic band of five inner images on 2 of them, and the one with about the lowest top is given, with a preference for the named bonds and for low ends. The screened hybrid HSE06 then relaxed that route's ends and band again. The values in the double range-separated hybrid HISS are single points on HSE06's structures. A charge's periodic images are removed by this study's own solution of Komsa and Pasquarello's model for layered dielectrics. A band edge is the bulk's in the same functional, lined up by the potential in its layer. Every functional's start, top and end were solved with a search for lower electronic states. This is one step at one site of one model, and another mechanism can be lower. The energies have no vibrations, tunnelling or temperature.", "known_errors": "Against 10 measured activation energies of H₂'s reaction with dangling bonds and of the H's loss, with zero-point terms, HSE06 was 0.35 eV off on average (16% of their size). That missed our marks, but beat predicting no change between like cases. The others' mean misses were: HISS 0.36 eV (17%), r²SCAN 0.39 eV (18%). At the Si and Ge of a channel, its barriers counted from H₂ in the gas were on average 0.33 eV too low (21%), and its energies to free an H atom 0.48 eV too high (18%). Some of the measured barriers count from H₂ dissolved in the oxide, which could move that first error by 0.1 eV (6%) either way. Those are all in Si, SiGe, SiC or SiO₂, and no other material's, passivant's or step's energy was checked. In 162 cases drawn at random, a wider search from another seed found a top over 0.1 eV lower in r²SCAN for 11, by up to 1.05 eV (65% of its barrier). In 124 cases, VASP's r²SCAN barrier on the same structures differed by 0.01 eV on average (0.9%).", "notes": ["In HSE06 and r²SCAN H284 ends on C151 alone, and not midway in a bond.", "In HSE06 and r²SCAN the program warned that an end may lie above its minimum, which would make the barrier from it too low.", "In HSE06 the path passes a well of at least 0.78 eV, so it is more than one step, and only one of its tops was climbed.", "In HSE06 the path dips at least 0.78 eV under its end on that side of the top, so the barrier from that dip is higher.", "In r²SCAN the path passes a well of at least 0.75 eV, so it is more than one step, and only one of its tops was climbed.", "In r²SCAN the path dips at least 0.75 eV under its end on that side of the top, so the barrier from that dip is higher."], "conventions": "The reaction energy is the end's less the start's. Each is this route's own local minimum, with the reactants or the products side by side, and their lowest form can lie well under it. Atoms keep their numbers in the clean stack, but for added ones and the site's own H, which follow those, and z runs across the layers. Each near atom is given in one periodic image, so a bond may cross the cell's edge. An IAO charge is an atom's charge in our DFT code's intrinsic atomic orbitals. This thin cell's gap is wider than the bulk's, so it can hold a carrier on atoms that it would leave in a thick layer.", "bonds_in_HSE06": {"broken": ["Si136–C151", "C181–H284"], "formed": ["C151–H284", "Si166–C181"]}, "barrier_eV": {"HSE06": 2.56, "HISS": 2.74, "r²SCAN": 2.53}, "reverse_barrier_eV": {"HSE06": 0.47, "HISS": 0.58, "r²SCAN": 0.43}, "reaction_energy_eV": {"HSE06": 2.09, "HISS": 2.16, "r²SCAN": 2.09}, "eV over the neutral passivated site alone and a hole at the valence edge of 4H-SiC": {"start": {"HSE06": 0.21, "HISS": -0.16, "r²SCAN": 0.47}, "top": {"HSE06": 2.78, "HISS": 2.58, "r²SCAN": 2.99}, "end": {"HSE06": 2.31, "HISS": 1.99, "r²SCAN": 2.56}}, "agreement_of_the_functionals": {"spread_of_the_barrier": "0.21 eV, or 8% of HSE06's barrier", "all_give_the_reaction_energy_one_sign": true}, "paths": {"HSE06": {"distance_along_it_angstrom": [0.0, 1.31, 2.54, 3.79, 5.09, 6.05, 6.79], "uncorrected_energy_eV": [0.0, 0.05, 0.47, 0.37, 2.55, 1.4, 2.18], "lengths_angstrom": {"Si136–C151": [2.04, 1.94, 1.95, 1.96, 2.42, 3.1, 3.17], "C151–H284": [4.38, 3.52, 2.78, 2.68, 1.41, 1.1, 1.11], "Si166–C181": [2.96, 2.6, 2.53, 1.94, 1.89, 1.91, 1.96], "Si166–H284": [3.44, 2.26, 1.48, 1.48, 1.81, 2.33, 2.26], "C181–H284": [1.09, 1.1, 2.25, 2.71, 2.83, 3.11, 3.02]}}, "r²SCAN": {"distance_along_it_angstrom": [0.0, 1.29, 2.46, 3.74, 4.91, 5.92, 6.67], "uncorrected_energy_eV": [0.0, 0.13, 0.5, 0.4, 2.52, 1.43, 2.18], "lengths_angstrom": {"Si136–C151": [2.05, 1.95, 1.96, 1.96, 2.46, 3.12, 3.18], "C151–H284": [4.37, 3.51, 2.79, 2.61, 1.42, 1.11, 1.11], "Si166–C181": [2.95, 2.6, 2.53, 1.94, 1.89, 1.92, 1.97], "Si166–H284": [3.42, 2.25, 1.49, 1.47, 1.8, 2.34, 2.26], "C181–H284": [1.09, 1.1, 2.19, 2.68, 2.82, 3.11, 3.02]}}}, "hydrogen's_vibrations_in_r²SCAN": {"moving_atoms_with_all_others_held": ["H284"], "harmonic_modes_per_cm": {"start": [500, 859, 2996], "top": ["636i", 744, 1116], "end": [931, 965, 2802]}, "zero_point_energy_to_add_eV": {"barrier": {"H": -0.155, "D": -0.109}, "reverse_barrier": {"H": -0.176, "D": -0.124}, "reaction_energy": {"H": 0.021, "D": 0.015}}}, "rates": {"about": "Estimates as (kT/h) exp(−barrier/kT), with any zero-point term above, and with no entropy or tunnelling. They are for atoms that already lie as at that end, so the supply of a reactant isn't in them. A barrier under 0.15 eV has none, nor has a path with no top between its ends, or an end that is held or that lies over a dip. The isotope ratio is from the harmonic partition functions of the modes above. An error of 0.1 eV is a factor of 18 at 125 °C, and of 6 at 400 °C.", "forward at 125 °C": {"log10_per_second": {"HSE06": -17.5, "HISS": -19.8, "r²SCAN": -17.1}, "spread_in_decades": 2.7, "rate_over_that_with_D_for_every_moving_H": 4.1}, "forward at 400 °C": {"log10_per_second": {"HSE06": -4.9, "HISS": -6.2, "r²SCAN": -4.6}, "spread_in_decades": 1.6, "rate_over_that_with_D_for_every_moving_H": 2.4}}, "electrons_in_HSE06": {"gap of 4H-SiC, eV": 3.13, "start": {"iao_charges": {"H284": 0.22, "C181": -0.69, "C151": -1.04, "Si166": 1.18}, "hirshfeld_spins": {"C181": 0.57, "C152": 0.1}, "localised orbitals over the valence edge of 4H-SiC": [{"eV": -0.56, "spin": "up", "filling": 1.0, "largest_shares": {"C181": 0.24, "C152": 0.09, "H284": 0.05}}, {"eV": 1.66, "spin": "down", "filling": 0.0, "largest_shares": {"C181": 0.23, "Si166": 0.2, "C152": 0.11, "H284": 0.07}}]}, "top": {"iao_charges": {"H284": 0.09, "C181": -0.67, "C151": -1.0, "Si166": 1.1}, "hirshfeld_spins": {"Si136": 0.23, "H284": 0.19, "Si166": 0.11, "C151": 0.09}, "localised orbitals over the valence edge of 4H-SiC": [{"eV": 1.09, "spin": "up", "filling": 1.0, "largest_shares": {"H284": 0.23, "Si136": 0.21, "C151": 0.13, "C131": 0.05}}, {"eV": 2.65, "spin": "down", "filling": 0.0, "largest_shares": {"H284": 0.18, "Si136": 0.18, "C151": 0.09, "Si166": 0.06}}]}, "end": {"iao_charges": {"H284": 0.27, "C181": -0.71, "C151": -1.06, "Si166": 1.03}, "hirshfeld_spins": {"C181": 0.68, "C152": 0.11}, "localised orbitals over the valence edge of 4H-SiC": [{"eV": 0.51, "spin": "up", "filling": 1.0, "largest_shares": {"C181": 0.51, "C152": 0.19}}, {"eV": 2.5, "spin": "down", "filling": 0.0, "largest_shares": {"Si136": 0.32, "C131": 0.05}}]}}, "ends_in_HSE06": {"start": [{"atom": "H284", "bonds_angstrom": {"C181": 1.089}}, {"atom": "C181", "bonds_angstrom": {"H284": 1.089, "Si168": 1.914, "Si178": 1.948}, "bond_angles_degrees": [90.5, 133.2, 134.7]}, {"atom": "C151", "bonds_angstrom": {"Si166": 1.812, "Si167": 1.898, "Si172": 1.909, "Si136": 2.038}, "bond_angles_degrees": [93.1, 106.5, 108.0, 113.4, 116.1, 116.8]}, {"atom": "Si166", "bonds_angstrom": {"C152": 1.793, "C159": 1.81, "C151": 1.812}, "bond_angles_degrees": [115.5, 116.7, 119.4]}], "end": [{"atom": "H284", "bonds_angstrom": {"C151": 1.11}}, {"atom": "C181", "bonds_angstrom": {"Si178": 1.95, "Si166": 1.963, "Si168": 2.0}, "bond_angles_degrees": [85.8, 85.8, 86.6]}, {"atom": "C151", "bonds_angstrom": {"H284": 1.11, "Si167": 1.875, "Si166": 1.891, "Si172": 1.894}, "bond_angles_degrees": [91.9, 92.3, 93.9, 116.5, 117.3, 125.5]}, {"atom": "Si166", "bonds_angstrom": {"C152": 1.846, "C151": 1.891, "C159": 1.924, "C181": 1.963}, "bond_angles_degrees": [71.5, 107.2, 110.2, 112.9, 119.9, 129.9]}]}, "near_atoms_in_HSE06_angstrom": {"start": {"H284": [-0.16, 2.99, 1.19], "C151": [0.57, -0.26, -1.66], "Si166": [-0.74, 0.99, -1.55], "Si172": [0.1, -2.01, -1.07], "N185": [0.13, -2.27, 0.67], "Si167": [2.31, 0.28, -1.12], "O237": [2.59, 0.36, 0.5], "C181": [-0.09, 3.32, 0.15], "C159": [-2.46, 0.5, -1.84], "C165": [-1.6, -2.4, -1.76], "Si180": [-2.94, -1.2, -1.19], "C152": [-0.32, 2.65, -2.09], "Si168": [1.25, 3.2, -1.21], "C154": [2.65, 2.01, -1.74], "Si136": [0.56, -0.25, -3.7], "C156": [1.36, -3.23, -1.77], "C162": [3.52, -0.99, -1.78], "O268": [-3.71, 1.55, 0.43], "Si175": [-3.73, 1.75, -1.2], "Si178": [-1.41, 3.86, -1.17], "Si144": [-2.46, 0.5, -3.76], "Si137": [-0.31, 2.7, -3.89], "N189": [1.0, -4.89, 0.73], "Si171": [0.96, -4.97, -1.05], "O282": [-1.83, 4.87, 1.6], "Si211": [-0.02, -5.43, 2.05], "O234": [0.1, 5.05, 3.47]}, "top, those over 0.1 Å from the start": {"H284": [0.0, 0.0, 0.0], "C151": [0.5, -0.2, -1.31], "Si166": [-0.78, 1.11, -1.19], "N185": [0.11, -2.36, 0.71], "C181": [-0.34, 2.78, -0.42], "Si168": [1.3, 3.18, -1.31], "Si178": [-1.55, 3.91, -1.3], "O282": [-1.77, 4.78, 1.51]}, "end, those over 0.1 Å from the start": {"H284": [0.47, -0.13, 0.15], "C151": [0.5, -0.17, -0.96], "Si166": [-0.73, 1.24, -1.18], "Si172": [0.08, -2.02, -0.96], "N185": [0.11, -2.41, 0.75], "Si167": [2.32, 0.29, -1.0], "O237": [2.72, 0.39, 0.58], "C181": [-0.35, 2.78, -0.02], "C152": [-0.3, 2.69, -2.24], "Si136": [0.53, -0.22, -4.13], "Si178": [-1.45, 3.81, -1.26], "N189": [1.01, -4.99, 0.74], "O282": [-1.8, 4.76, 1.55], "Si211": [-0.02, -5.55, 2.06]}}, "other_routes_in_r²SCAN": ["Its top lies 1.62 eV under the given one's, and in it C152–C181 also forms."], "run_times": ["r²SCAN relaxation in our DFT code (283 atoms): 42 s on 16 vCPUs (AMD EPYC).", "r²SCAN single point with a search for lower states in our DFT code, 4 runs (283 atoms): 96 to 427 s each on 16 vCPUs (AMD EPYC, Intel Xeon 6975P-C).", "sketches of the reaction's routes from a model of springs: 5 s on 2 vCPUs (AMD EPYC).", "searches for saddles and their ends with a learned potential, and not DFT (283 atoms): 27 s on one shared H100.", "r²SCAN single point in our DFT code, 2 runs (283 atoms): 142 to 154 s each on 16 vCPUs (Intel Xeon).", "r²SCAN relaxation of a reaction's end in our DFT code, 6 runs (283 atoms): 102 to 348 s each on 16 vCPUs (AMD EPYC, AMD EPYC 9755, Intel Xeon).", "search of the reaction's routes with the learned potential PET-MAD (283 atoms): 1,022 s on 16 vCPUs (AMD EPYC).", "r²SCAN elastic band in our DFT code, 2 runs (283 atoms): 2,802 to 3,332 s each on 16 vCPUs (AMD EPYC).", "HSE06 relaxation in our DFT code (283 atoms): 272 s on 16 vCPUs (AMD EPYC).", "HSE06 single point with a search for lower states in our DFT code, 4 runs (283 atoms): 34 to 61 s each on one H100.", "HSE06 relaxation of a reaction's end in our DFT code, 2 runs (283 atoms): 444 to 1,041 s each on 16 vCPUs (AMD EPYC, Intel Xeon).", "HSE06 elastic band in our DFT code (283 atoms): 13,387 s on 32 vCPUs (Intel Xeon).", "HISS single point with a search for lower states in our DFT code, 3 runs (283 atoms): 47 to 78 s each on one H100.", "HISS single point with a search for lower states in our DFT code (283 atoms): 56 s on one H200.", "r²SCAN displacements of hydrogen in our DFT code, 3 runs (283 atoms): 359 to 480 s each on 16 vCPUs (AMD EPYC, AMD EPYC 9755, Intel Xeon)."]}